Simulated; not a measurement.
{"formula": "MgIn2Ge", "space_group": "P4/mmm", "property": "relaxed structure and formation energy", "method": {"name": "r²SCAN", "program": "dft", "known_error": "On alloys and other crystals with few anions or none in our tests, it missed measured formation enthalpies by 0.05 eV per atom and volumes by 1.5% on average. Its competing phases and elements may have used any of our builds. Put on one zero, their energies agreed within 0.13 meV per atom in nine of ten, but about one magnetic run in fifty ended in another state."}, "notes": ["A learned potential took the relaxation's first steps, and DFT finished it. No distortion of lower symmetry was looked for, except any that an order of spins or orbitals brings, so the crystal may be unstable against one.", "The hull is built from a list of measured and predicted phases of these elements, in the same method. Most of those were relaxed by a learned potential and then loosely by DFT, which in a few left the potential's cell as it was.", "The states at the Fermi level are averaged over about 0.1 eV.", "Our list of phases has no other structure of this formula, so none was compared."], "structure": {"cell": {"a": 4.361, "c": 4.689}, "sites": [["Mg", "1a", 0, 0, 0], ["In", "2e", 0, 0.5, 0.5], ["Ge", "1c", 0.5, 0.5, 0]], "relaxed_in": "r²SCAN", "before_relaxation": {"source": "a calculated one from the Alexandria database", "space_group": "P4/mmm", "cell": {"a": 4.493, "c": 4.542}, "sites": [["Mg", "1a", 0, 0, 0], ["In", "2e", 0, 0.5, 0.5], ["Ge", "1c", 0.5, 0.5, 0]]}}, "values": {"formation_energy_eV_per_atom": 0.047, "energy_above_hull_meV_per_atom": 179, "cohesive_energy_eV_per_atom": 2.55, "band_gap_eV": 0.0, "states_at_fermi_level_per_eV_per_atom": 0.42, "unenhanced_sommerfeld_coefficient_mJ_per_K2_per_mol_of_atoms": 1.0, "density_g_per_cm3": 6.08, "volume_Å3_per_atom": 22.29, "magnetic_order": "none", "dimensions_of_bonding": 3, "is_polar": false, "nearest_neighbours_Å": {"In–In": 3.08, "Mg–Ge": 3.08}, "neighbours": {"Mg": "4 Ge at 3.08 Å and 8 In at 3.20 Å [cuboctahedron]", "In": "4 In at 3.08 Å, 4 Mg at 3.20 Å and 4 Ge at 3.20 Å [cuboctahedron]", "Ge": "4 Mg at 3.08 Å and 8 In at 3.20 Å [cuboctahedron]"}, "lowest_mixture_of_other_formulas": [{"formula": "In", "share_of_atoms": 0.5}, {"formula": "Mg2Ge", "space_group": "Fm-3m", "share_of_atoms": 0.375, "formation_energy_eV_per_atom": -0.351, "structure_is_from": "the Materials Project"}, {"formula": "Ge", "share_of_atoms": 0.125}], "energy_above_that_mixture_meV_per_atom": 179}, "notes_on_the_results": {"notes": ["The formation energy is relative to hcp Mg, tetragonal In and diamond Ge.", "No lower state came from starting with parallel or opposed spins."]}, "run_times": {"relaxation_and_ground_state": ["The learned potential PET-MAD, first guess at the structure, which DFT may not use (4 atoms): 11 s on 4 vCPUs (Intel Xeon).", "r²SCAN single point, 12 runs: from 3 s (4 atoms, 400 k-points, light settings) to 12 s (8 atoms, 196 k-points, spin-polarised, light settings) on 4 vCPUs, summing to 70 s.", "r²SCAN relaxation (4 atoms, 400 k-points, 9 steps): 29 s on 4 vCPUs (Intel Xeon).", "r²SCAN relaxation (4 atoms, 2,366 k-points, 6 steps): 9 s on 16 vCPUs (AMD EPYC).", "r²SCAN single point with band energies (4 atoms, 490 k-points, bands at 234 k-points): 9 s on 4 vCPUs (AMD EPYC).", "Together these used 10 vCPU-minutes."]}}